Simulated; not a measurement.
{"formula": "In4SnS7", "space_group": "Pc", "property": "relaxed structure and formation energy", "method": {"name": "r²SCAN+rVV10", "program": "dft", "known_error": "On compounds with a large volume per atom in our tests, it missed measured formation enthalpies by 0.06 eV per atom and volumes by 1.7% on average. Its competing phases and elements may have used any of our builds. Put on one zero, their energies agreed within 0.13 meV per atom in nine of ten, but about one magnetic run in fifty ended in another state."}, "notes": ["A learned potential took the relaxation's first steps, and DFT finished it. No distortion of lower symmetry was looked for, except any that an order of spins or orbitals brings, so the crystal may be unstable against one.", "The values with spin–orbit coupling rest on a further run, with no atom moved. All the others leave it out.", "The hull is built from a list of measured and predicted phases of these elements, in the same method. Most of those were relaxed by a learned potential and then loosely by DFT, which in a few left the potential's cell as it was.", "A label such as In1 counts that element's sites, in the structure's order.", "The formation energy is relative to fcc In, grey Sn and orthorhombic S₈.", "Our list of phases has no other structure of this formula, so none was compared.", "The gap in r²SCAN+rVV10 is typically 20 to 30% too narrow, by our tests."], "structure": {"cell": {"a": 7.735, "b": 6.812, "c": 13.217, "beta": 108.24}, "sites": [["In", "2a", 0, 0.071, 0], ["In", "2a", 0.2598, 0.415, 0.5164], ["In", "2a", 0.3919, 0.26, 0.2541], ["In", "2a", 0.5151, 0.0849, 0.0058], ["Sn", "2a", 0.8715, 0.3522, 0.2113], ["S", "2a", 0.1021, 0.0708, 0.2003], ["S", "2a", 0.2178, 0.2536, 0.9284], ["S", "2a", 0.3756, 0.3972, 0.7071], ["S", "2a", 0.506, 0.2631, 0.4535], ["S", "2a", 0.6303, 0.0727, 0.2047], ["S", "2a", 0.7421, 0.2934, 0.9684], ["S", "2a", 0.9619, 0.2643, 0.4304]], "relaxed_in": "r²SCAN+rVV10", "before_relaxation": {"source": "a guess, made by putting other elements into another crystal's structure, and relaxing or resizing it with learned potentials", "space_group": "Pc", "cell": {"a": 7.776, "b": 6.885, "c": 13.303, "beta": 107.03}, "sites": [["In", "2a", 0, 0.0709, 0], ["In", "2a", 0.2566, 0.4174, 0.5145], ["In", "2a", 0.3827, 0.2599, 0.2499], ["In", "2a", 0.5168, 0.0834, 0.0047], ["Sn", "2a", 0.8709, 0.343, 0.2176], ["S", "2a", 0.0971, 0.0688, 0.1983], ["S", "2a", 0.222, 0.2508, 0.9309], ["S", "2a", 0.354, 0.4009, 0.703], ["S", "2a", 0.496, 0.2608, 0.4479], ["S", "2a", 0.6218, 0.0729, 0.2017], ["S", "2a", 0.7395, 0.2825, 0.96], ["S", "2a", 0.9627, 0.2628, 0.4313]]}}, "values": {"formation_energy_eV_per_atom": -0.665, "energy_above_hull_meV_per_atom": 65, "cohesive_energy_eV_per_atom": 3.63, "band_gap_eV": 2.07, "gap_is_direct": false, "least_direct_gap_eV": 2.22, "density_g_per_cm3": 4.03, "volume_Å3_per_atom": 27.56, "magnetic_order": "none", "formation_energy_with_spin_orbit_eV_per_atom": -0.663, "band_gap_with_spin_orbit_eV": 2.07, "least_direct_gap_with_spin_orbit_eV": 2.21, "dimensions_of_bonding": 3, "is_polar": true, "nearest_neighbours_Å": {"In–S": 2.4, "Sn–S": 2.65}, "neighbours": {"In1, In2, In3 and In4": "4 S at 2.40 to 2.53 Å [InS₄ tetrahedron, angles 99 to 121°]", "Sn": "4 S (2 at 2.65, 1 at 2.82 and 1 at 3.08 Å) [SnS₄, all to one side, with angles of 80 to 160°]", "S1, S5 and S7": "2 In at 2.45 to 2.51 Å and 1 Sn at 2.65 to 2.82 Å", "S2 and S4": "3 In at 2.46 to 2.53 Å", "S3": "2 In at 2.40 and 2.41 Å (101° apart)", "S6": "2 In at 2.43 and 2.44 Å (102° apart) and 1 Sn at 3.08 Å"}, "shortest_distances_of_other_pairs_Å": {"In–Sn": 3.69, "In–In": 3.72}, "lowest_mixture_of_other_formulas": [{"formula": "In2S3", "space_group": "I4_1/amd", "share_of_atoms": 0.833, "formation_energy_eV_per_atom": -0.772, "structure_is_from": "the Materials Project"}, {"formula": "SnS", "space_group": "Pnma", "share_of_atoms": 0.167, "formation_energy_eV_per_atom": -0.522, "structure_is_from": "the Materials Project"}], "energy_above_that_mixture_meV_per_atom": 65}, "notes_on_the_results": {"notes": ["Through its 4 S, each In shares an edge with 0 to 1 Sn, and corners with 5 to 6 In (In–S–In 101 to 107°) and 0 to 2 Sn. Through its 4 S, Sn shares edges with 2 In, and corners with 4 In.", "No moments survive from a start with parallel spins.", "The band gap is indirect, from the zone-boundary point k = (0.5, 0, 0) to Γ. The least direct gap lies at Γ. Here k is in the reciprocal axes of the conventional cell."]}, "run_times": {"relaxation_and_ground_state": ["The learned potential PET-MAD, first guess at the structure, which DFT may not use (24 atoms): 16 s on 4 vCPUs (AMD EPYC).", "r²SCAN+rVV10 single point, 2 runs (24 atoms): 18 s (18 k-points, spin-polarised) and 19 s (60 k-points) on 16 vCPUs (AMD EPYC).", "r²SCAN+rVV10 single point (24 atoms, 12 k-points): 24 s on 4 vCPUs (AMD EPYC).", "r²SCAN+rVV10 relaxation (24 atoms, 18 k-points, 8 steps): 31 s on 16 vCPUs (AMD EPYC).", "r²SCAN+rVV10 single point with band energies, 2 runs (24 atoms, 18 k-points): 17 s (bands at 21 k-points) and 38 s (bands at 69 k-points) on 16 vCPUs (AMD EPYC).", "r²SCAN+rVV10+SOC single point with band energies (24 atoms, 12 k-points, bands at 12 k-points): 37 s on 16 vCPUs (AMD EPYC).", "Together these used 45 vCPU-minutes."]}}